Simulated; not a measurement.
{"material": "amorphous SiO₂/largely crystalline HfO₂ with an oxide layer of 50% Gd and 50% Sc, at 3.6×10¹⁴ cations/cm²", "family": "thinner and thicker dipole layers between amorphous silica and largely crystalline hafnia", "design": {"dopant": "Gd", "codopant": "Sc", "share": 50, "cations": 4}, "added_cations_1e14_per_cm2": {"Gd": 1.81, "Sc": 1.81}, "method": "Learned potentials made this structure. NEP89 quenched the two films, and PET-MAD relaxed them, and then, with every mass set to 25 u, melted the middle of the stack at 5000 K, held it at 3200 K for 4.5 ps, cooled it to 1400 K in 9 ps and then to 100 K, and relaxed it. r²SCAN in VASP at 420 eV (PAW, Γ point, dipole correction) then relaxed it for up to 12 steps, towards 0.12 eV/Å. Atoms tagged 0 stayed where the potentials put them, and those tagged 2 moved as one body. A threshold shift is the vacuum step of a blank, which is the same stack with a layer of HfO₂, less this stack's. The learned potential is poor for open 4f shells, so it melted Y in place of Gd, and only the DFT relaxation tells the two apart. There Gd is trivalent, with its 4f electrons held in the core, so their levels are left out of the gap. Our DFT code has no PAW file of Eu, Gd or Yb with 4f in the core, so VASP calculated these cells. The undoped ones are our DFT code's. The blank's layer has as many cations as this one. What HSE06 adds to the blank is taken from a blank with eight. No cell was tested for whether bonds still join the silica to the hafnia.", "check_against_measurements": "At this dose the method failed its check. With La, Al and Y, mean shifts from the blank were 0.165 V off, where predicting no shift gives 0.166, though the three came out in the measured order. From the stack with no layer, which wasn't the check's zero, they were 0.05 V off. The measured values were interpolated or scaled from other doses, and the other elements and quantities are unchecked at this one. Measured with Gd alone, in other stacks: about −0.35 V from a cap of unknown dose, though +0.11 V without the gate's silicon overlayer (Caraveo-Frescas et al., Applied Physics Letters, 2012). Measured with Sc alone, in other stacks: −0.05 V for a whole film of its oxide, with fixed charge taken out (Adachi et al., ECS Transactions 11(4), 157, 2007).", "limits": "There is no silicon channel, gate metal or fixed charge, and the layer was put at the interface by hand. The potentials have no explicit long-range electrostatics. PET-MAD's energies favour large dipoles more than r²SCAN's do, so it probably exaggerates differences between layers. The slab's free faces can set its gap. The melt's height is fixed by an assumed volume for each oxide, which the added thickness mostly repeats.", "note": "This is one small glass. Its step scatters from glass to glass by 0.6 to 1.2 V, depending on the layer, so only the mean of many is a prediction. A state's shares are of its weight inside VASP's PAW spheres, and another division would give other shares.", "zero_of_the_shifts": "The blank only adds HfO₂ to HfO₂, which should shift nothing, yet its vacuum step lies 0.21 ± 0.05 V from that of the stack with no layer, for an unknown cause. So the zero of these shifts is unsure by about that much, and those from the blank were mostly more negative than the measured ones. This layer's mean shift is negative from the blank and positive from the stack with no layer, so the calculation doesn't show which way it moves a threshold.", "threshold_shift_of_all_cells_V": {"mean": -0.132, "standard_error": 0.083, "cells": 128, "mean_from_the_stack_with_no_layer": 0.081}, "r2SCAN": {"vacuum_step_hafnia_less_silica_eV": -0.793, "slab_gap_eV": 4.201, "highest_filled_state_shares": {"O": 0.89, "Si": 0.0, "Hf": 0.09, "Gd": 0.02, "Sc": 0.0}, "lowest_empty_state_shares": {"O": 0.15, "Si": 0.0, "Hf": 0.84, "Gd": 0.0, "Sc": 0.0}, "threshold_shift_V": -0.62, "largest_force_left_eV_per_angstrom": 0.161, "dopants": {"Gd": {"effective_coordination_number": 4.71, "oxygen_bond_angstrom": 2.267, "share_of_its_oxygens_on_Si": 0.82, "share_of_its_oxygens_on_Hf": 0.36}, "Sc": {"effective_coordination_number": 4.7, "oxygen_bond_angstrom": 2.07, "share_of_its_oxygens_on_Si": 1.0, "share_of_its_oxygens_on_Hf": 0.25}}, "Si_O_Si_bridges": 39, "oxygens_on_one_Si": 18, "O_O_bonds": 0}, "structure_from_the_learned_potentials": {"cell_angstrom": [10.5, 10.5, 28.0], "elements": "O O O O O Si Si Si Si O Si Si O O O O O O O O Si Si O O Si Si O O O O Si O O Si Si O O Si O O Si Si Si Si O Si O O O O O O Si Si O O O Si O O O O O Si O O O O O Si O O Hf O Hf Hf Hf Hf O O O O O O O O O O O Hf O O O O O O O O O O O O O O Hf Hf Hf O O O O O Hf Hf Hf O O O O O Hf Hf Hf Hf Hf Hf O Hf O Hf Hf O O O O O Hf Hf O O Hf O O O O O O Gd O Sc Sc O O Gd", "tags": "0110100111100100111001010110001111000011111110111000011100000000001110012211112111212112212221211212122112122121212112121221222211221111212221121111111111", "positions_angstrom": [[1.5, 6.109, 8.722], [0.272, 2.0, 11.574], [0.061, 9.85, 11.306], [9.453, 1.032, 5.396], [7.033, 8.79, 12.484], [4.208, 8.184, 6.401], [9.647, 2.476, 6.19], [8.178, 5.799, 13.992], [1.372, 8.981, 11.112], [4.643, 9.583, 11.193], [7.66, 4.601, 9.686], [3.072, 6.487, 8.589], [7.533, 4.379, 8.092], [8.61, 6.225, 12.418], [8.498, 3.562, 5.777], [2.8, 2.696, 7.715], [2.273, 1.388, 10.04], [0.433, 5.427, 12.173], [1.78, 1.888, 16.684], [9.347, 2.106, 7.754], [7.524, 4.675, 6.505], [9.662, 5.768, 11.244], [7.769, 8.031, 7.834], [4.763, 3.41, 11.268], [6.704, 9.218, 7.864], [0.413, 7.32, 9.002], [7.535, 10.089, 14.581], [3.265, 4.152, 5.63], [8.193, 6.123, 6.121], [9.105, 8.671, 5.594], [1.843, 2.394, 11.288], [6.155, 2.281, 12.918], [9.054, 0.745, 9.893], [6.111, 2.542, 11.306], [9.963, 10.041, 5.907], [0.976, 9.902, 5.388], [5.645, 8.907, 6.679], [2.952, 1.328, 8.579], [6.222, 1.052, 10.66], [2.042, 3.883, 10.75], [8.292, 9.598, 13.188], [3.864, 9.342, 12.621], [9.802, 0.75, 11.322], [3.531, 6.667, 14.03], [9.905, 7.059, 10.242], [2.338, 2.895, 6.158], [8.678, 0.589, 12.51], [3.691, 6.627, 10.105], [6.845, 5.911, 10.122], [3.351, 7.867, 7.754], [0.69, 3.065, 6.026], [9.98, 10.101, 7.529], [4.397, 5.188, 6.268], [5.268, 10.495, 10.004], [5.994, 9.156, 9.333], [4.128, 7.663, 12.758], [5.934, 4.643, 6.065], [2.359, 10.478, 6.003], [3.961, 5.355, 7.837], [3.424, 9.337, 5.581], [2.252, 0.192, 7.635], [2.692, 1.472, 5.408], [4.458, 0.77, 8.843], [8.807, 7.499, 6.727], [10.143, 7.243, 7.591], [4.354, 6.725, 5.654], [1.319, 8.616, 9.491], [9.222, 4.673, 10.16], [7.273, 3.279, 10.514], [9.003, 0.622, 8.311], [7.481, 0.161, 7.881], [2.418, 9.81, 12.097], [3.858, 5.018, 22.184], [5.008, 3.267, 22.608], [7.6, 8.673, 18.359], [2.467, 5.131, 18.425], [10.32, 6.415, 16.771], [7.953, 1.305, 18.363], [10.258, 3.277, 22.612], [1.694, 10.274, 18.89], [2.709, 2.189, 12.663], [4.227, 4.737, 17.649], [2.566, 3.274, 22.559], [7.106, 1.935, 16.614], [5.329, 5.018, 20.794], [9.397, 4.633, 17.394], [6.296, 8.353, 16.718], [5.328, 8.52, 20.792], [10.255, 10.276, 22.607], [4.278, 3.218, 13.278], [7.813, 10.274, 22.558], [7.855, 8.524, 20.6], [5.329, 1.521, 20.79], [1.674, 3.34, 18.953], [2.563, 10.271, 22.555], [6.433, 6.734, 18.909], [1.497, 7.549, 11.807], [2.607, 1.526, 20.6], [9.796, 2.496, 15.159], [2.606, 8.525, 20.595], [9.561, 6.194, 14.889], [5.005, 10.27, 22.605], [5.003, 6.768, 22.607], [4.404, 1.817, 17.971], [6.144, 8.624, 14.684], [1.194, 10.276, 21.082], [2.549, 1.557, 18.405], [7.856, 5.022, 20.603], [10.254, 6.773, 22.608], [8.841, 7.016, 18.009], [7.812, 6.777, 22.558], [7.738, 4.296, 14.078], [6.447, 3.27, 21.083], [5.498, 3.139, 17.023], [1.197, 3.277, 21.084], [6.567, 10.288, 19.027], [6.596, 5.05, 16.861], [7.858, 1.526, 20.602], [8.791, 10.048, 17.79], [7.815, 3.274, 22.559], [5.255, 6.549, 17.171], [3.856, 8.519, 22.181], [9.106, 8.523, 22.186], [7.829, 5.105, 18.451], [6.443, 6.77, 21.083], [9.109, 5.023, 22.187], [2.562, 6.775, 22.551], [3.861, 1.52, 22.183], [1.125, 6.668, 18.971], [0.158, 3.024, 16.756], [6.444, 10.272, 21.082], [0.078, 8.525, 20.796], [9.693, 2.125, 18.207], [3.537, 7.197, 18.022], [4.578, 9.817, 13.957], [4.568, 6.974, 15.23], [9.11, 1.526, 22.187], [1.973, 8.38, 18.33], [0.079, 1.529, 20.796], [2.607, 5.02, 20.598], [1.192, 6.774, 21.079], [1.323, 4.995, 16.787], [0.88, 8.111, 16.772], [0.078, 5.024, 20.794], [3.614, 5.221, 13.223], [2.035, 7.011, 14.397], [6.834, 3.299, 18.89], [5.818, 7.448, 11.018], [9.601, 8.737, 13.485], [2.383, 5.621, 11.435], [0.297, 7.19, 13.469], [4.836, 3.11, 15.165], [7.068, 6.906, 14.376], [7.84, 2.157, 14.51]]}, "structure_after_r2SCAN": {"cell_angstrom": [10.5, 10.5, 28.0], "elements": "O O O O O Si Si Si Si O Si Si O O O O O O O O Si Si O O Si Si O O O O Si O O Si Si O O Si O O Si Si Si Si O Si O O O O O O Si Si O O O Si O O O O O Si O O O O O Si O O Hf O Hf Hf Hf Hf O O O O O O O O O O O Hf O O O O O O O O O O O O O O Hf Hf Hf O O O O O Hf Hf Hf O O O O O Hf Hf Hf Hf Hf Hf O Hf O Hf Hf O O O O O Hf Hf O O Hf O O O O O O Gd O Sc Sc O O Gd", "tags": "0110100111100100111001010110001111000011111110111000011100000000001110012211112111212112212221211212122112122121212112121221222211221111212221121111111111", "positions_angstrom": [[1.5, 6.109, 8.722], [0.145, 1.872, 11.565], [-0.201, 9.719, 11.333], [9.453, 1.032, 5.396], [6.848, 8.825, 12.393], [4.208, 8.184, 6.401], [9.647, 2.476, 6.19], [7.844, 5.778, 13.93], [1.155, 8.921, 11.157], [4.38, 9.464, 11.086], [7.503, 4.488, 9.698], [3.072, 6.487, 8.589], [7.533, 4.379, 8.092], [8.418, 6.21, 12.397], [8.498, 3.562, 5.777], [2.8, 2.696, 7.715], [2.224, 1.367, 10.02], [0.248, 5.347, 12.252], [1.256, 1.828, 16.635], [9.347, 2.106, 7.754], [7.524, 4.675, 6.505], [9.496, 5.646, 11.288], [7.769, 8.031, 7.834], [4.501, 3.308, 11.188], [6.704, 9.218, 7.864], [0.355, 7.251, 9.018], [7.248, 10.018, 14.584], [3.265, 4.152, 5.63], [8.193, 6.123, 6.121], [9.105, 8.671, 5.594], [1.678, 2.342, 11.245], [5.875, 2.289, 12.897], [8.96, 0.723, 9.892], [5.864, 2.46, 11.272], [9.963, 10.041, 5.907], [0.976, 9.902, 5.388], [5.645, 8.907, 6.679], [2.952, 1.328, 8.579], [6.05, 0.905, 10.821], [1.775, 3.839, 10.691], [8.062, 9.57, 13.204], [3.651, 9.308, 12.556], [9.622, 0.668, 11.359], [3.26, 6.63, 13.971], [9.816, 6.84, 10.185], [2.338, 2.895, 6.158], [8.491, 0.557, 12.544], [3.61, 6.59, 10.127], [6.702, 5.803, 10.126], [3.351, 7.867, 7.754], [0.69, 3.065, 6.026], [9.98, 10.101, 7.529], [4.397, 5.188, 6.268], [5.166, 10.397, 10.01], [5.962, 9.117, 9.324], [3.891, 7.644, 12.752], [5.934, 4.643, 6.065], [2.359, 10.478, 6.003], [3.961, 5.355, 7.837], [3.424, 9.337, 5.581], [2.252, 0.192, 7.635], [2.692, 1.472, 5.408], [4.458, 0.77, 8.843], [8.807, 7.499, 6.727], [10.143, 7.243, 7.591], [4.354, 6.725, 5.654], [1.181, 8.575, 9.538], [9.009, 4.472, 10.325], [6.974, 3.129, 10.354], [9.003, 0.622, 8.311], [7.481, 0.161, 7.881], [2.189, 9.789, 12.101], [3.287, 4.983, 22.105], [4.437, 3.232, 22.53], [7.085, 8.644, 18.34], [1.961, 5.099, 18.371], [9.822, 6.377, 16.824], [7.445, 1.262, 18.332], [9.687, 3.241, 22.534], [1.166, 10.229, 18.82], [2.501, 2.164, 12.646], [3.718, 4.715, 17.588], [1.995, 3.239, 22.481], [6.588, 1.891, 16.604], [4.758, 4.983, 20.716], [8.902, 4.608, 17.42], [5.868, 8.298, 16.676], [4.756, 8.484, 20.714], [9.684, 10.24, 22.529], [4.032, 3.217, 13.219], [7.242, 10.239, 22.48], [7.284, 8.488, 20.522], [4.758, 1.486, 20.711], [1.134, 3.308, 18.871], [1.992, 10.236, 22.477], [5.892, 6.703, 18.865], [1.27, 7.486, 11.845], [2.036, 1.491, 20.522], [9.4, 2.598, 15.111], [2.034, 8.49, 20.517], [9.16, 6.156, 14.906], [4.434, 10.235, 22.526], [4.432, 6.733, 22.529], [3.858, 1.788, 17.894], [5.841, 8.595, 14.677], [0.622, 10.241, 21.004], [2.014, 1.515, 18.348], [7.285, 4.987, 20.524], [9.683, 6.737, 22.53], [8.301, 6.979, 17.994], [7.24, 6.742, 22.48], [7.326, 4.298, 13.969], [5.876, 3.235, 21.004], [4.998, 3.105, 17.012], [0.626, 3.242, 21.006], [6.022, 10.246, 18.962], [6.095, 5.029, 16.818], [7.287, 1.49, 20.523], [8.292, 10.009, 17.813], [7.244, 3.239, 22.481], [4.75, 6.505, 17.144], [3.285, 8.484, 22.102], [8.535, 8.488, 22.108], [7.303, 5.084, 18.406], [5.872, 6.735, 21.005], [8.538, 4.987, 22.108], [1.991, 6.74, 22.473], [3.29, 1.485, 22.105], [0.589, 6.629, 18.888], [-0.304, 3.03, 16.759], [5.873, 10.236, 21.004], [-0.494, 8.49, 20.718], [9.16, 2.093, 18.141], [3.011, 7.161, 17.948], [4.363, 9.813, 13.887], [4.278, 6.904, 15.186], [8.539, 1.49, 22.109], [1.453, 8.344, 18.258], [-0.492, 1.494, 20.718], [2.036, 4.985, 20.52], [0.621, 6.739, 21.001], [0.825, 4.959, 16.758], [0.385, 8.054, 16.694], [-0.494, 4.989, 20.716], [3.368, 5.204, 13.138], [1.784, 6.956, 14.412], [6.276, 3.278, 18.836], [5.731, 7.37, 11.081], [9.348, 8.693, 13.546], [2.158, 5.585, 11.353], [0.027, 7.117, 13.533], [4.479, 3.1, 15.115], [6.71, 6.905, 14.198], [7.451, 2.121, 14.536]]}, "run_times": ["melt and quench of 2 cells with the learned potential PET-MAD, 64 runs (154 atoms): 2,725 to 5,747 s each on 4 vCPUs (AMD EPYC, Intel Xeon).", "r²SCAN relaxation in VASP, 128 runs (154 atoms): 889 to 4,118 s each on 16 vCPUs (AMD EPYC, Intel Xeon).", "HSE06 single point in VASP, 4 runs (154 atoms): 1,072 to 1,148 s each on 16 vCPUs (AMD EPYC, Intel Xeon)."]}